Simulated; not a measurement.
{"formula": "KSn", "space_group": "I4_1/acd", "property": "band gap under pressure", "method": {"name": "r²SCAN, from cells of slightly less and more volume with the shape and atoms relaxed, at 0 K", "program": "dft", "known_error": "In our tests of r²SCAN on nine mostly stiff crystals without moments, the gap's dE/d ln V was on average 1.0 eV from the measured one and its dE/dP 7 meV per GPa, though a soft crystal's error per GPa can be many times that."}, "notes": ["The slopes leave out spin–orbit coupling, which can change them."], "caution": "Some of these results are doubtful; see the notes after them.", "values": {"gap_slope_with_pressure_meV_per_GPa": null, "gap_slope_with_log_volume_eV": null, "least_direct_gap_slope_with_log_volume_eV": 2.06, "hydrostatic_bulk_modulus_GPa": 14.3}, "structure": {"origin_choice": 2, "cell": {"a": 11.439, "c": 18.75}, "sites": [["K", "16e", 0.1367, 0, 0.25], ["K", "16f", 0.123, 0.373, 0.125], ["Sn", "32g", 0.0656, 0.1381, 0.4307]], "relaxed_in": "r²SCAN", "starting_structure": "a measured one from the Crystallography Open Database"}, "ground_state": {"method": "r²SCAN", "program": "dft", "energy_above_hull_meV_per_atom": 0, "band_gap_eV": 1.09, "band_gap_with_spin_orbit_eV": 1.08, "magnetic_order": "none"}, "notes_on_the_results": {"notes": ["With 2% less and more volume (steps of 0.02 in ln V), and the shape and atoms relaxed, the pressure changes by +0.30 and −0.27 GPa, which is a bulk modulus of 14.3 GPa. Each 1% of volume changes a by 0.36% and c by 0.29%.", "The r²SCAN gap changes by +6 meV when squeezed and by −18 meV when stretched. Those make no single slope. The squeezed side alone gives a dE/d ln V of −0.29 eV and the stretched side −0.91, and neither counts as a result.", "The least direct gap changes by −42 meV when squeezed and by +40 meV when stretched, so its dE/d ln V is 2.06 eV and its dE/dP is −144.2 meV per GPa.", "The remaining notes are on the crystal's structure and ground state.", "At its size, the gap in r²SCAN is typically 20 to 40% too narrow, by our tests, and can be under half the real one."]}, "run_times": {"this_property": ["r²SCAN relaxation in a fixed cell, 5 runs (32 atoms, 32 k-points): from 14 s (1 step) to 25 s (3 steps) on 16 vCPUs, summing to 97 s.", "r²SCAN single point with band energies, 3 runs (32 atoms, 2×2×2 k-mesh, bands at 11 k-points): 12 to 22 s each on 16 vCPUs, summing to 48 s.", "Together these used 39 vCPU-minutes."]}}